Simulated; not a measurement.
{"guest": "Ga", "face": "CoAl(110)", "about": "Ga in place of Co, from the face inwards. That bears on whether it gathers at the face of a growing film of CoAl, or is buried in it. The face was cut from the crystal with a = 2.84 Å, with Al and Co outermost. It's the face that NiAl and RhAl have lowest in rev-vdW-DF2, and its surface energy is 5% above that of CoAl's own lowest, (210), at the middle of the film's range of chemical potentials. In r²SCAN+rVV10 a thinner clean slab has a lower magnetic state, which isn't used.", "method": "Plane-wave PAW DFT in VASP 6.6.1, with its usual datasets at 450 eV. rev-vdW-DF2 made the structures, from the proposals of the learned potential PET-MAD. RPBE, BEEF-vdW and r²SCAN+rVV10 are single points on those, with all lengths scaled to each one's own lattice. The face is an ideal one, in a small cell with no other defect, and energies are electronic unless they say otherwise. The slab is Al36Co36, 10.1 Å thick with its lowest 24 atoms held, in a cell of 0.68 nm² by 23.5 Å. Its k-mesh is 3×3 for structures and 4×4 shifted for energies, which are extrapolated from a Gaussian smearing of 0.2 eV, and have a dipole correction. The slab's runs have no spin, and each state was tested for a magnet from one start in rev-vdW-DF2. Against rev-vdW-DF2's, lengths are +1.3% in RPBE, +0.7% in BEEF-vdW, -0.7% in r²SCAN+rVV10. The guest is counted from GaH3 less 3/2 H2, in the gas, and the atom that it replaces from ferromagnetic solid Co, which needn't be in equilibrium with this compound.", "search": "One Co atom was replaced in each of 3 of its planes. At each site, PET-MAD relaxed 32 starts up to 1.5 Å off the site, and DFT the lowest one or two that stayed within 2.4 Å of it and left the other atoms on theirs. Any structure in which whole planes of the film had slid was set aside, even if lower, since these values are for the unfaulted film. The guest may be lower between the atoms, on top of the face, or where a neighbour has filled the site, none of which is sought here, and nor is any barrier.", "known_errors": ["Our check against measurements, mostly quoted ones, had only lone atoms in pure metals, with no halogen and only two on a lattice site. It added the interstitials' zero-point energies. For the deepest H's energy against the enthalpy of solution in the bulk, in 14 cases (H), rev-vdW-DF2 was off by a mean 0.11 eV (24% of their mean size), and by 21% in the changes between them, which met our mark. The first figure is 42% in RPBE, 52% in BEEF-vdW and 23% in r²SCAN+rVV10. For the face's state against the deepest, beside the enthalpy of segregation, in 15 cases (C, S, Si and H), rev-vdW-DF2 was off by a mean 0.29 eV (23% of their mean size), and by 56% in the changes between them, which missed our mark. The first figure is 25% in RPBE, 25% in BEEF-vdW and 30% in r²SCAN+rVV10. Those on a lattice site were off by 0.70 eV (50%) and 0.75 eV (79%), against measurements that we had marked beforehand as weak.", "In random samples, the differences between a case's states and tops moved by a mean 0.01 eV (1% of their mean size) and at most 0.10 eV, in 174 cases, with two more k-points each way in rev-vdW-DF2. Lone atoms' formation energies then moved by a mean 0.01 eV (1% of their mean size) and at most 0.14 eV, in 171 cases. The Bader charges' grid wasn't tested.", "Our DFT code, a second code with its own datasets, differed on the energies between states and tops by a mean 0.02 eV (1% of their mean size) and at most 0.14 eV, in 122 cases, and in r²SCAN+rVV10 by a mean 0.02 eV (1% of their mean size) and at most 0.15 eV, in 122 cases. It didn't repeat the formation energies.", "On lattice sites, a larger slab moved those differences in rev-vdW-DF2 by a mean 0.11 eV (13% of their mean size) and at most 0.53 eV, in 18 cases, and the formation energies by a mean 0.09 eV (5% of their mean size) and at most 0.59 eV, in 20 cases.", "Between the atoms, a larger slab moved those differences in rev-vdW-DF2 by a mean 0.08 eV (4% of their mean size) and at most 0.37 eV, in 9 cases, and the formation energies by a mean 0.05 eV (4% of their mean size) and at most 0.20 eV, in 9 cases.", "With three times the starts, on the same potential, 1 of 119 states and 1 of 15 tops were new or over 0.05 eV lower."], "sites": [{"site_under_the_outermost_atoms_Å": 0.2, "the_guest_lies": "in the site", "formation_energy_eV": {"rev-vdW-DF2": -1.7, "RPBE": -1.34, "BEEF-vdW": -1.51, "r²SCAN+rVV10": -1.89, "range": "0.55 eV, 34% of their mean size", "signs": "agree"}, "energy_over_that_at_4.1_Å_eV": {"rev-vdW-DF2": -2.29, "RPBE": -2.19, "BEEF-vdW": -2.26, "r²SCAN+rVV10": -2.42, "range": "0.23 eV, 10% of their mean size", "signs": "agree"}, "in_rev-vdW-DF2": {"move_off_the_site_Å": 0.69, "height_over_the_clean_face's_outermost_atoms_Å": 0.48, "nearest_neighbours_Å": {"Al": [2.62, 2.62, 2.65, 2.65, 2.97, 2.97], "Co": [2.75, 2.75]}, "bader_charge_e": -0.55, "largest_move_of_a_film_atom_Å": 0.17, "it_and_its_neighbours_Å": "Ga 0.00 0.00 0.48; Al 1.50 2.09 -0.02; Al -1.50 -2.09 -0.02; Al -2.51 0.66 -0.02; Al 2.51 -0.66 -0.02; Co -0.90 2.52 -0.15; Co 0.90 -2.52 -0.15; Al -0.47 1.32 -2.13; Al 0.47 -1.33 -2.13"}}, {"site_under_the_outermost_atoms_Å": 2.1, "the_guest_lies": "in the site", "formation_energy_eV": {"rev-vdW-DF2": -0.27, "RPBE": 0.08, "BEEF-vdW": -0.04, "r²SCAN+rVV10": -0.35, "range": "0.43 eV, 232% of their mean size", "signs": "differ"}, "energy_over_that_at_4.1_Å_eV": {"rev-vdW-DF2": -0.87, "RPBE": -0.77, "BEEF-vdW": -0.79, "r²SCAN+rVV10": -0.88, "range": "0.11 eV, 13% of their mean size", "signs": "agree"}, "in_rev-vdW-DF2": {"move_off_the_site_Å": 0.32, "height_over_the_clean_face's_outermost_atoms_Å": -1.82, "nearest_neighbours_Å": {"Co": [2.52, 2.52, 2.79, 2.8, 3.06, 3.06], "Al": [2.56, 2.56, 2.57, 2.57, 2.67, 2.67, 2.73, 2.74]}, "bader_charge_e": -0.63, "largest_move_of_a_film_atom_Å": 0.39, "it_and_its_neighbours_Å": "Ga 0.00 0.00 -1.82; Co 1.82 0.64 -0.20; Co -1.82 -0.64 -0.20; Al -1.47 -2.08 -2.11; Al 1.47 2.08 -2.11; Al 2.46 -0.69 -2.11; Al -2.46 0.69 -2.11; Al -0.51 1.43 0.38; Al 0.50 -1.43 0.38; Al 0.48 -1.35 -4.15; Al -0.48 1.35 -4.15; Co 0.93 -2.62 -2.11; Co -0.93 2.62 -2.11; Co -1.89 -0.67 -4.13; Co 1.89 0.67 -4.13"}}, {"site_under_the_outermost_atoms_Å": 4.1, "the_guest_lies": "in the site", "formation_energy_eV": {"rev-vdW-DF2": 0.59, "RPBE": 0.85, "BEEF-vdW": 0.75, "r²SCAN+rVV10": 0.53, "range": "0.32 eV, 47% of their mean size", "signs": "agree"}, "in_rev-vdW-DF2": {"move_off_the_site_Å": 0.08, "height_over_the_clean_face's_outermost_atoms_Å": -4.06, "nearest_neighbours_Å": {"Al": [2.54, 2.54, 2.56, 2.56, 2.57, 2.57, 2.59, 2.59], "Co": [2.76, 2.76, 2.8, 2.8, 2.86, 2.86]}, "bader_charge_e": -1.0, "largest_move_of_a_film_atom_Å": 0.17, "it_and_its_neighbours_Å": "Ga 0.00 0.00 -4.06; Al -1.46 -2.08 -4.10; Al 1.46 2.08 -4.10; Al 2.46 -0.69 -4.10; Al -2.46 0.70 -4.10; Al -0.50 1.40 -1.96; Al 0.50 -1.40 -1.96; Al 0.49 -1.38 -6.20; Al -0.49 1.38 -6.20; Co -1.87 -0.66 -2.14; Co 1.87 0.66 -2.14; Co 0.93 -2.63 -4.11; Co -0.94 2.64 -4.11; Co 1.88 0.67 -6.11; Co -1.88 -0.66 -6.11"}}], "doubts": ["Some of these results are doubtful; see the notes after them."], "notes_on_the_results": {"doubts": ["The state at 2.1 Å may be a magnet, as its test with spin gave no usable energy.", "The state at 2.1 Å isn't the lowest that was found. A structure with one of the film's atoms moved by over 1.5 Å lies 0.51 eV lower, in rev-vdW-DF2 on the structures' mesh, and such structures weren't sought for themselves."]}, "run_times": ["rev-vdW-DF2 single points on a crystal at several volumes in VASP, 2 runs (2 atoms): 338 to 432 s each on 16 vCPUs (AMD EPYC).", "RPBE single points on a crystal at several volumes in VASP, 2 runs (2 atoms): 24 to 76 s each on 16 vCPUs (AMD EPYC).", "BEEF-vdW single points on a crystal at several volumes in VASP, 2 runs (2 atoms): 388 to 399 s each on 16 vCPUs (AMD EPYC).", "r²SCAN+rVV10 single points on a crystal at several volumes in VASP, 2 runs (2 atoms): 83 to 214 s each on 16 vCPUs (AMD EPYC).", "a search with the learned potential PET-MAD, 4 runs (72 atoms): 31 to 66 s each on 16 vCPUs (AMD EPYC, Intel Xeon).", "rev-vdW-DF2 relaxation of a slab in VASP, with the learned potential PET-MAD choosing the steps, 6 runs (72 atoms): 458 to 999 s each on 16 vCPUs (AMD EPYC, Intel Xeon).", "rev-vdW-DF2 single point on a slab in VASP, with Bader's charges by critic2, 4 runs (72 atoms): 641 to 740 s each on 16 vCPUs (AMD EPYC, Intel Xeon).", "RPBE, BEEF-vdW and r²SCAN+rVV10 single points on a slab in VASP, 4 runs (72 atoms): 2,391 to 3,909 s each on 16 vCPUs (AMD EPYC, Intel Xeon).", "rev-vdW-DF2 test for spin in VASP, 4 runs (72 atoms): 4,205 to 10,525 s each on 16 vCPUs (AMD EPYC, Intel Xeon).", "rev-vdW-DF2 relaxation of a molecule, and its single points in four functionals, in VASP, 2 runs (2 to 4 atoms): 132 to 321 s each on 16 vCPUs (AMD EPYC)."]}